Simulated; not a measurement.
{"formula": "SrIrIn6", "space_group": "P4/mmm", "property": "optical response and colour of a metal", "method": {"name": "r²SCAN", "program": "dft", "known_error": "In our tests on 21 metals, its reflectance near 633 nm missed the measured one by 4 percentage points in the median, but by 19 to 28 in copper, TiN and AuAl₂, and in an earlier test by 38 in VN."}, "notes": ["The spectrum is that of independent particles, without local fields or spin–orbit coupling. The free electrons' damping isn't calculated, but taken as 0.1 eV. The transitions between bands are smeared by 0.1 eV, and their lifetimes, which would smooth peaks and dips, are left out.", "A reflectance is a flat surface's at normal incidence, and the colour is that of its mirror reflection in daylight. They and ε are means over polarisations. The film is free-standing and has that mean ε, and the sunlight is AM1.5G. The sphere is far smaller than the wavelength, and a value for a range is a mean over photon energy. The dip is the lowest clear local minimum from 390 to 750 nm, and its place is only rough.", "The lowest plasmon is taken as the first energy at which ε₁ rises through zero with an ε₂ under 2, or under 5 if that zero is sharp. The strongest peak of energy loss can lie far higher. Over 8 eV ε₁ often grazes zero, so the plasmon can be many eV wide, and another zero could have counted. Its energy hasn't been tested against measurement."], "values": {"unscreened_plasma_energy_of_free_electrons_eV": 4.92, "least_unscreened_plasma_energy_over_polarisations_eV": 4.4, "polarisation_of_plasmon_and_onset": "across c", "lowest_plasmon_eV": 11.92, "interband_onset_eV": null, "reflectance_percent": {"450 nm": 61, "550 nm": 56, "633 nm": 54, "650 nm": 53}, "permittivity_at_633_nm": {"ε1": 1.1, "ε2": 23}, "dip_in_reflectance": {"wavelength_nm": 720, "reflectance_percent": 48}, "interband_ε2": {"0.5 eV": 64, "0.75 eV": 42, "1 eV": 29, "1.25 eV": 27, "1.5 eV": 15, "2 eV": 22, "3 eV": 13, "5 eV": 5.3}, "colour_CIELAB": {"L*": 80, "a*": 0, "b*": -3, "C*": 3}, "sunlight_absorbed_by_an_opaque_piece_percent": 38, "daylight_through_a_10_nm_film_percent": 21, "width_of_hyperbolic_range_eV": 0.0, "absorption_of_a_small_sphere_in_water_um2_per_um3": {"400 to 700 nm": 14, "700 to 1350 nm": 6.6}, "mean_interband_ε2_from_800_to_2500_nm": 33}, "structure": {"cell": {"a": 4.628, "c": 9.574}, "sites": [["Sr", "1a", 0, 0, 0], ["Ir", "1b", 0, 0, 0.5], ["In", "2h", 0.5, 0.5, 0.1455], ["In", "4i", 0, 0.5, 0.3415]], "relaxed_in": "r²SCAN", "starting_structure": "a calculated one from the Alexandria database"}, "ground_state": {"method": "r²SCAN", "program": "dft", "energy_above_hull_meV_per_atom": 23, "magnetic_order": "none"}, "notes_on_the_results": {"notes": ["The free electrons' plasma energy is 4.92 eV (5.2 across c and 4.4 along c). The plasmon is given for light polarised across c, where the crystal conducts best. That polarisation's ε₁ first rises through zero at 1.62 eV, but with an ε₂ of 15 that is too damped to count as a plasmon. The lowest zero that is sharp, or has little loss, is the plasmon at 11.92 eV.", "Up to 8 eV, the mean ε₂ of the transitions between bands has a local peak of 22 at 2.0 eV. For light polarised across c, the ε₂ of the transitions between bands is already over 1 at 0.3 eV, the lowest energy that is looked at, so no onset is given. A clear window, in which it stays under 1 just above the plasmon, is looked for only where the plasmon lies under 5 eV.", "At 633 nm, by axis, ε is −0.40 + 26i across c and 4.2 + 17i along c. Depending on the polarisation, it reflects 58% across c and 47% along c, a contrast of 11 points.", "Between 0.5 and 5 eV, a small sphere of it in water absorbs with its most prominent peak at 1.64 eV, where its cross-section for each volume is 12 μm² per μm³ and ε is −4.1 + 12i for the polarisation that absorbs most. By 5 eV that cross-section has risen further, to 100. The sphere's plasmon needs ε₁ near −3.5 and a small ε₂.", "From 1.96 eV to 2.42 eV, ε₁ is negative for one polarisation and positive for another, and that is the widest of several such stretches. But to count as hyperbolic it has to be larger in size than ε₂ in both, and no such range is 0.05 eV wide. Within that stretch it comes nearest at 2.16 eV, where ε is −4.9 + 20i across c and 6.2 + 21i along c.", "The remaining notes are on the crystal's structure and ground state.", "The crystal lies 23 meV per atom above another structure of this formula, one from OQMD in space group Pmma."]}, "run_times": {"this_property": ["r²SCAN single point with independent-particle optics (8 atoms, 294 k-points, 147-point k-mesh for the optics, 121 bands, k·p interpolation between the k-points): 73 s on 4 vCPUs (Intel Xeon)."]}}